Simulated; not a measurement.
{"formula": "ZnAlON", "space_group": "Pmc2_1", "property": "large polarons", "method": {"name": "r²SCAN, by Fröhlich's model and Feynman's solution of it, from the band masses, the Born charges and the vibrations at Γ", "program": "dft", "known_error": "In our tests on six simple semiconductors and halides, the electrons' coupling lay within 20% of the value that follows from measurements in five (listed by Devreese, arXiv:cond-mat/0004497) and was half of it in CuCl (whose measured phonon we took from memory), and holes, edges of d or f bands and compounds of Pb, Bi or Po weren't tested."}, "notes": ["Masses are in electron masses, at the polar phonons' energy from each band edge, and α is the Fröhlich coupling. The model leaves out short-range forces, which can trap a carrier whatever its α.", "Here k is in the reciprocal vectors of the cell that is given.", "The remaining notes are on the crystal's structure and ground state.", "The gap of an oxide of Zn, Cd, In or tetravalent Sn in r²SCAN is often half the real one."], "structure": {"cell": {"a": 3.146, "b": 5.514, "c": 5.084}, "sites": [["Zn", "2a", 0, 0.1504, 0], ["Al", "2b", 0.5, 0.3352, 0.4872], ["O", "2b", 0.5, 0.3609, 0.8456], ["N", "2a", 0, 0.1899, 0.3849]], "relaxed_in": "r²SCAN", "starting_structure": "a calculated one from the Open Quantum Materials Database"}, "values": {"electron_frohlich_coupling": 0.938, "electron_polaron_binding_meV": 72, "electron_polaron_mass_m_e": 0.33, "hole_frohlich_coupling": 1.83, "hole_polaron_binding_meV": 143, "hole_polaron_mass_m_e": 1.5, "mean_longitudinal_polar_phonon_meV": 76}, "ground_state": {"method": "r²SCAN", "program": "dft", "energy_above_hull_meV_per_atom": 0, "magnetic_order": "none"}, "notes_on_the_results": {"notes": ["ε∞ is 4.17 and ε₀ is 9.01, and 1/ε∞ − 1/ε₀, as a mean over directions, is 0.129. The longitudinal polar modes that screen most lie between 33 and 110 meV. One mean stands for them only roughly.", "Electrons, at Γ: the conductivity mass is 0.28, and α uses ⟨√m⟩² = 0.28. Summed over the polar modes, α is 0.94, and with a mean phonon of 76 meV the length √(ħ/2mω) is 13.4 Å. The polaron is bound by 72.3 meV, and its mass is 0.33.", "Holes, at the zone-boundary point k = (0.5, 0.5, 0): the conductivity mass is 1.0, and α uses ⟨√m⟩² = 1.1. Summed over the polar modes, α is 1.83, and with a mean phonon of 76 meV the length √(ħ/2mω) is 6.9 Å. The polaron is bound by 143 meV, and its mass is 1.5. Another valley at a point near k = (0.5, 0, 0.38), 0.06 eV further from the gap, is left out."]}, "run_times": {"this_property": ["r²SCAN DFPT Γ-point phonons, permittivity and Born charges with their ground state (8 atoms, 168 k-points, further k-points of its own for the field's response): 18 s on 16 vCPUs (AMD EPYC).", "r²SCAN single point with band energies, 5 runs (8 atoms, 108 k-points): from 5 s (bands at 56 k-points) to 8 s (bands at 7 k-points) on 4 vCPUs (AMD EPYC), summing to 30 s.", "Together these used 6.8 vCPU-minutes."]}}